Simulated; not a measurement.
{"material": "amorphous Pr₁O₁.₂₉N₀.₁₄ on 4H-SiC", "family": "amorphous insulators on GaN and silicon carbide", "design": {"channel": "4H-SiC", "host": "Pr", "guest": null, "share": 0.2, "nitrogen": 0.1}, "what": "one periodic stack of amorphous Pr₁O₁.₂₉N₀.₁₄ and 4H-SiC(0001), with two interfaces", "formula": "Pr36C120H24N6O57Si120", "method": "Quenched from the melt with the learned potential PET-MAD, and partly relaxed in r²SCAN (our DFT code) with the channel's inner planes held. The barriers use this stack's line-up, HSE06 edges for the channel, and dielectric-dependent PBE0 edges for the vibrating glass. The channel is two mirrored halves, whose backs are capped with hydrogen and face each other across a gap.", "check_against_measurements": {"summary": "Barriers for holes were compared with 18 photoemission values from three groups, mostly of simple oxides on GaN. A change of insulator within one group's values was 0.63 eV off, against 1.03 eV for predicting no change, but among the metal oxides alone it was hardly better than predicting no change. Barriers for electrons failed the same check (1.6 eV off, no better than no change), and oxynitrides, the interface's own dipole and the other properties are unchecked.", "properties": {"barrier for holes": {"bar": "missed, with an error in a change of 0.63 eV, where 0.5 was allowed and predicting no change gives 1.03", "least_change_taken_as_resolved": "0.65 eV"}}, "failed": {"barrier for electrons": "an error in a change of 1.63 eV, against a bar of 0.50 and 1.60 for predicting no change"}}, "known_limit": "Against 12 measured cases on GaN and SiC, ten of this method's conduction edges were within about 0.8 eV, as often high as low. MgO's was about 3 eV too low, and that of an oxide of Al and Ti 1.5 eV too high. So a change in the barrier for electrons between insulators was no better than predicting none. Where our DFT code holds a lanthanide's 4f shell in the core, it uses pslibrary's PAW files with an added f projector. That projector was set by agreement with VASP, so a repeat in VASP isn't wholly independent.", "caveats": ["The learned potential treated Pr as La. DFT has Pr with its 4f shell in the core, so the edges leave out any 4f levels.", "By our own rule, a cell is partly crystallised if its cations' strongest Bragg peak is over half a perfect crystal's. Glassy ones have 0.15 to 0.4 of it, and some lie between.", "The hybrid's gaps of these glasses can miss those of real films by about 2 eV either way. Silica's is 9.9 eV against a measured 8.9 (Afanas'ev and Stesmans, 2000), and MgO's barriers on GaN are 2.3 eV for holes and 0.1 for electrons, against a measured 1.2 and 2.8 (Supardan and colleagues, 2019)."], "quench_ps": 13.8, "partly_crystallised": false, "strongest_bragg_peak_of_the_cations": 0.495, "barriers_ev": {"electrons": 0.005, "holes": 0.528}, "r2scan_gap_at_one_k_point_ev": 1.024, "largest_force_left_ev_angstrom": 0.173, "structure_from_learned_potential": {"lattice_angstrom": [[9.228, 5.328, 0.0], [-9.228, 5.328, 0.0], [0.0, 0.0, 47.134]], "sites_fractional": [["Si", 0.002, 0.5067, 0.5836], ["Si", 0.1682, 0.8347, 0.577], ["Si", 0.0054, 0.0044, 0.5825], ["Si", 0.1653, 0.3426, 0.5826], ["Si", 0.341, 0.6952, 0.5804], ["Si", 0.3364, 0.1622, 0.5826], ["Si", 0.4968, 0.5006, 0.5853], ["Si", 0.6696, 0.8324, 0.5804], ["Si", 0.4818, 0.9725, 0.581], ["Si", 0.6622, 0.3279, 0.5847], ["Si", 0.8322, 0.6668, 0.5827], ["Si", 0.8313, 0.1667, 0.5849], ["C", 0.1649, 0.6676, 0.5669], ["C", 0.3329, 0.9996, 0.5664], ["C", 0.1713, 0.1726, 0.5697], ["C", 0.334, 0.511, 0.5704], ["C", 0.5101, 0.834, 0.5642], ["C", 0.4992, 0.3333, 0.57], ["C", 0.6661, 0.6636, 0.5688], ["C", 0.8378, 0.0035, 0.5694], ["C", 0.6581, 0.1573, 0.5715], ["C", 0.831, 0.4979, 0.5701], ["C", 0.9983, 0.8344, 0.5682], ["C", 0.9956, 0.3354, 0.5695], ["Si", 0.1661, 0.6658, 0.5272], ["Si", 0.3339, 0.0007, 0.527], ["Si", 0.1676, 0.1682, 0.5288], ["Si", 0.334, 0.5027, 0.5291], ["Si", 0.5019, 0.8333, 0.5261], ["Si", 0.5001, 0.3338, 0.5292], ["Si", 0.666, 0.6652, 0.5286], ["Si", 0.8343, 0.0013, 0.5287], ["Si", 0.6648, 0.1646, 0.5294], ["Si", 0.8322, 0.499, 0.5291], ["Si", 0.9994, 0.8334, 0.5278], ["Si", 0.9987, 0.3336, 0.5289], ["C", 0.1667, 0.5, 0.5147], ["C", 0.3333, 0.8333, 0.5147], ["C", 0.1667, 1.0, 0.5147], ["C", 0.3333, 0.3333, 0.5147], ["C", 0.5, 0.6667, 0.5147], ["C", 0.5, 0.1667, 0.5147], ["C", 0.6667, 0.5, 0.5147], ["C", 0.8333, 0.8333, 0.5147], ["C", 0.6667, 1.0, 0.5147], ["C", 0.8333, 0.3333, 0.5147], ["C", 0.0, 0.6667, 0.5147], ["C", 0.0, 0.1667, 0.5147], ["Si", 0.1667, 0.5, 0.4746], ["Si", 0.3333, 0.8333, 0.4746], ["Si", 0.1667, 1.0, 0.4746], ["Si", 0.3333, 0.3333, 0.4746], ["Si", 0.5, 0.6667, 0.4746], ["Si", 0.5, 0.1667, 0.4746], ["Si", 0.6667, 0.5, 0.4746], ["Si", 0.8333, 0.8333, 0.4746], ["Si", 0.6667, 1.0, 0.4746], ["Si", 0.8333, 0.3333, 0.4746], ["Si", 0.0, 0.6667, 0.4746], ["Si", 0.0, 0.1667, 0.4746], ["C", 0.1667, 0.6667, 0.4612], ["C", 0.3333, 0.0, 0.4612], ["C", 0.1667, 0.1667, 0.4612], ["C", 0.3333, 0.5, 0.4612], ["C", 0.5, 0.8333, 0.4612], ["C", 0.5, 0.3333, 0.4612], ["C", 0.6667, 0.6667, 0.4612], ["C", 0.8333, 0.0, 0.4612], ["C", 0.6667, 0.1667, 0.4612], ["C", 0.8333, 0.5, 0.4612], ["C", 0.0, 0.8333, 0.4612], ["C", 0.0, 0.3333, 0.4612], ["Si", 0.1667, 0.6667, 0.4211], ["Si", 0.3333, 0.0, 0.4211], ["Si", 0.1667, 0.1667, 0.4211], ["Si", 0.3333, 0.5, 0.4211], ["Si", 0.5, 0.8333, 0.4211], ["Si", 0.5, 0.3333, 0.4211], ["Si", 0.6667, 0.6667, 0.4211], ["Si", 0.8333, 0.0, 0.4211], ["Si", 0.6667, 0.1667, 0.4211], ["Si", 0.8333, 0.5, 0.4211], ["Si", 0.0, 0.8333, 0.4211], ["Si", 0.0, 0.3333, 0.4211], ["C", 1.0, 0.5, 0.4079], ["C", 0.1667, 0.8333, 0.4079], ["C", 0.0, 0.0, 0.4079], ["C", 0.1667, 0.3333, 0.4079], ["C", 0.3333, 0.6667, 0.4079], ["C", 0.3333, 0.1667, 0.4079], ["C", 0.5, 0.5, 0.4079], ["C", 0.6667, 0.8333, 0.4079], ["C", 0.5, 1.0, 0.4079], ["C", 0.6667, 0.3333, 0.4079], ["C", 0.8333, 0.6667, 0.4079], ["C", 0.8333, 0.1667, 0.4079], ["Si", 1.0, 0.5, 0.3677], ["Si", 0.1667, 0.8333, 0.3677], ["Si", 0.0, 0.0, 0.3677], ["Si", 0.1667, 0.3333, 0.3677], ["Si", 0.3333, 0.6667, 0.3677], ["Si", 0.3333, 0.1667, 0.3677], ["Si", 0.5, 0.5, 0.3677], ["Si", 0.6667, 0.8333, 0.3677], ["Si", 0.5, 1.0, 0.3677], ["Si", 0.6667, 0.3333, 0.3677], ["Si", 0.8333, 0.6667, 0.3677], ["Si", 0.8333, 0.1667, 0.3677], ["C", 0.1667, 0.6667, 0.3544], ["C", 0.3333, 0.0, 0.3544], ["C", 0.1667, 0.1667, 0.3544], ["C", 0.3333, 0.5, 0.3544], ["C", 0.5, 0.8333, 0.3544], ["C", 0.5, 0.3333, 0.3544], ["C", 0.6667, 0.6667, 0.3544], ["C", 0.8333, 0.0, 0.3544], ["C", 0.6667, 0.1667, 0.3544], ["C", 0.8333, 0.5, 0.3544], ["C", 0.0, 0.8333, 0.3544], ["C", 0.0, 0.3333, 0.3544], ["H", 0.1667, 0.6667, 0.3317], ["H", 0.3333, 0.0, 0.3317], ["H", 0.1667, 0.1667, 0.3317], ["H", 0.3333, 0.5, 0.3317], ["H", 0.5, 0.8333, 0.3317], ["H", 0.5, 0.3333, 0.3317], ["H", 0.6667, 0.6667, 0.3317], ["H", 0.8333, 0.0, 0.3317], ["H", 0.6667, 0.1667, 0.3317], ["H", 0.8333, 0.5, 0.3317], ["H", 0.0, 0.8333, 0.3317], ["H", 0.0, 0.3333, 0.3317], ["Si", 0.0015, 0.4983, 0.9981], ["Si", 0.1676, 0.8365, 0.9967], ["Si", 0.0046, 0.0081, 0.999], ["Si", 0.1695, 0.3353, 0.0028], ["Si", 0.3377, 0.6702, 0.9983], ["Si", 0.3389, 0.1703, 0.9977], ["Si", 0.5003, 0.503, 0.9992], ["Si", 0.6755, 0.8349, 0.0013], ["Si", 0.4999, 0.9994, 0.9988], ["Si", 0.6673, 0.334, 0.008], ["Si", 0.8331, 0.6679, 0.9985], ["Si", 0.8344, 0.1646, 0.9994], ["C", 0.1673, 0.6681, 0.0114], ["C", 0.334, 0.0006, 0.0122], ["C", 0.1726, 0.1694, 0.0136], ["C", 0.3359, 0.5042, 0.0135], ["C", 0.5041, 0.8355, 0.0129], ["C", 0.5016, 0.3366, 0.0137], ["C", 0.6678, 0.6644, 0.0138], ["C", 0.8383, 0.0041, 0.0143], ["C", 0.667, 0.1661, 0.0132], ["C", 0.8364, 0.5016, 0.0128], ["C", 0.0008, 0.8357, 0.0117], ["C", 0.9997, 0.3333, 0.0131], ["Si", 0.1671, 0.6674, 0.0522], ["Si", 0.3324, 0.9993, 0.0525], ["Si", 0.1674, 0.1667, 0.0534], ["Si", 0.3336, 0.501, 0.0535], ["Si", 0.5, 0.8333, 0.0529], ["Si", 0.4993, 0.3337, 0.054], ["Si", 0.6669, 0.6663, 0.0534], ["Si", 0.8348, 0.0008, 0.0536], ["Si", 0.6663, 0.1654, 0.054], ["Si", 0.8348, 0.5014, 0.0538], ["Si", 0.0003, 0.8342, 0.0524], ["Si", 0.0005, 0.3333, 0.0534], ["C", 0.1667, 0.5, 0.0667], ["C", 0.3333, 0.8333, 0.0667], ["C", 0.1667, 1.0, 0.0667], ["C", 0.3333, 0.3333, 0.0667], ["C", 0.5, 0.6667, 0.0667], ["C", 0.5, 0.1667, 0.0667], ["C", 0.6667, 0.5, 0.0667], ["C", 0.8333, 0.8333, 0.0667], ["C", 0.6667, 1.0, 0.0667], ["C", 0.8333, 0.3333, 0.0667], ["C", 0.0, 0.6667, 0.0667], ["C", 0.0, 0.1667, 0.0667], ["Si", 0.1667, 0.5, 0.1068], ["Si", 0.3333, 0.8333, 0.1068], ["Si", 0.1667, 1.0, 0.1068], ["Si", 0.3333, 0.3333, 0.1068], ["Si", 0.5, 0.6667, 0.1068], ["Si", 0.5, 0.1667, 0.1068], ["Si", 0.6667, 0.5, 0.1068], ["Si", 0.8333, 0.8333, 0.1068], ["Si", 0.6667, 1.0, 0.1068], ["Si", 0.8333, 0.3333, 0.1068], ["Si", 0.0, 0.6667, 0.1068], ["Si", 0.0, 0.1667, 0.1068], ["C", 0.1667, 0.6667, 0.1202], ["C", 0.3333, 0.0, 0.1202], ["C", 0.1667, 0.1667, 0.1202], ["C", 0.3333, 0.5, 0.1202], ["C", 0.5, 0.8333, 0.1202], ["C", 0.5, 0.3333, 0.1202], ["C", 0.6667, 0.6667, 0.1202], ["C", 0.8333, 0.0, 0.1202], ["C", 0.6667, 0.1667, 0.1202], ["C", 0.8333, 0.5, 0.1202], ["C", 0.0, 0.8333, 0.1202], ["C", 0.0, 0.3333, 0.1202], ["Si", 0.1667, 0.6667, 0.1603], ["Si", 0.3333, 0.0, 0.1603], ["Si", 0.1667, 0.1667, 0.1603], ["Si", 0.3333, 0.5, 0.1603], ["Si", 0.5, 0.8333, 0.1603], ["Si", 0.5, 0.3333, 0.1603], ["Si", 0.6667, 0.6667, 0.1603], ["Si", 0.8333, 0.0, 0.1603], ["Si", 0.6667, 0.1667, 0.1603], ["Si", 0.8333, 0.5, 0.1603], ["Si", 0.0, 0.8333, 0.1603], ["Si", 0.0, 0.3333, 0.1603], ["C", 1.0, 0.5, 0.1735], ["C", 0.1667, 0.8333, 0.1735], ["C", 0.0, 0.0, 0.1735], ["C", 0.1667, 0.3333, 0.1735], ["C", 0.3333, 0.6667, 0.1735], ["C", 0.3333, 0.1667, 0.1735], ["C", 0.5, 0.5, 0.1735], ["C", 0.6667, 0.8333, 0.1735], ["C", 0.5, 1.0, 0.1735], ["C", 0.6667, 0.3333, 0.1735], ["C", 0.8333, 0.6667, 0.1735], ["C", 0.8333, 0.1667, 0.1735], ["Si", 1.0, 0.5, 0.2137], ["Si", 0.1667, 0.8333, 0.2137], ["Si", 0.0, 0.0, 0.2137], ["Si", 0.1667, 0.3333, 0.2137], ["Si", 0.3333, 0.6667, 0.2137], ["Si", 0.3333, 0.1667, 0.2137], ["Si", 0.5, 0.5, 0.2137], ["Si", 0.6667, 0.8333, 0.2137], ["Si", 0.5, 1.0, 0.2137], ["Si", 0.6667, 0.3333, 0.2137], ["Si", 0.8333, 0.6667, 0.2137], ["Si", 0.8333, 0.1667, 0.2137], ["C", 0.1667, 0.6667, 0.2271], ["C", 0.3333, 0.0, 0.2271], ["C", 0.1667, 0.1667, 0.2271], ["C", 0.3333, 0.5, 0.2271], ["C", 0.5, 0.8333, 0.2271], ["C", 0.5, 0.3333, 0.2271], ["C", 0.6667, 0.6667, 0.2271], ["C", 0.8333, 0.0, 0.2271], ["C", 0.6667, 0.1667, 0.2271], ["C", 0.8333, 0.5, 0.2271], ["C", 0.0, 0.8333, 0.2271], ["C", 0.0, 0.3333, 0.2271], ["H", 0.1667, 0.6667, 0.2498], ["H", 0.3333, 0.0, 0.2498], ["H", 0.1667, 0.1667, 0.2498], ["H", 0.3333, 0.5, 0.2498], ["H", 0.5, 0.8333, 0.2498], ["H", 0.5, 0.3333, 0.2498], ["H", 0.6667, 0.6667, 0.2498], ["H", 0.8333, 0.0, 0.2498], ["H", 0.6667, 0.1667, 0.2498], ["H", 0.8333, 0.5, 0.2498], ["H", 0.0, 0.8333, 0.2498], ["H", 0.0, 0.3333, 0.2498], ["O", 0.845, 0.6802, 0.6176], ["Pr", 0.1553, 0.3949, 0.8555], ["N", 0.3821, 0.8383, 0.6097], ["O", 0.0176, 0.7367, 0.8365], ["O", 0.5082, 0.0038, 0.9645], ["O", 0.051, 0.8825, 0.74], ["O", 0.946, 0.6224, 0.6884], ["O", 0.4135, 0.5246, 0.7694], ["O", 0.3458, 0.6733, 0.964], ["O", 0.4124, 0.2295, 0.7797], ["N", 0.6844, 0.3346, 0.8993], ["O", 0.4216, 0.4124, 0.9018], ["Pr", 0.6391, 0.5034, 0.9287], ["O", 0.0279, 0.1881, 0.668], ["O", 0.7003, 0.3892, 0.8222], ["N", 0.3591, 0.1913, 0.9626], ["O", 0.1764, 0.0596, 0.9115], ["Pr", 0.8169, 0.4023, 0.7211], ["Pr", 0.8827, 0.3536, 0.7977], ["Pr", 0.0792, 0.8312, 0.6414], ["O", 0.2944, 0.6429, 0.8551], ["Pr", 0.3833, 0.0561, 0.9283], ["O", 0.646, 0.5046, 0.7313], ["Pr", 0.831, 0.7507, 0.7126], ["Pr", 0.0257, 0.1449, 0.7159], ["O", 0.695, 0.5904, 0.8611], ["Pr", 0.5598, 0.9279, 0.7191], ["Pr", 0.0309, 0.3951, 0.6555], ["Pr", 0.8558, 0.2817, 0.9246], ["Pr", 0.161, 0.4849, 0.7496], ["Pr", 0.512, 0.6375, 0.8726], ["O", 0.4634, 0.3348, 0.6795], ["Pr", 0.8641, 0.5155, 0.8661], ["O", 0.5832, 0.9242, 0.6677], ["O", 0.2629, 0.2858, 0.7297], ["O", 0.5609, 0.8832, 0.7718], ["O", 0.9687, 0.8998, 0.6758], ["O", 0.9959, 0.2176, 0.7645], ["O", 0.017, 0.9983, 0.6173], ["O", 0.2795, 0.4866, 0.6701], ["Pr", 0.6893, 0.0931, 0.8568], ["O", 0.7301, 0.1125, 0.8078], ["O", 0.1591, 0.3533, 0.617], ["Pr", 0.2548, 0.8355, 0.8559], ["O", 0.3704, 0.842, 0.9064], ["O", 0.1672, 0.8395, 0.9617], ["Pr", 0.4435, 0.2108, 0.7249], ["O", 0.9112, 0.3254, 0.8506], ["Pr", 0.6717, 0.5066, 0.6499], ["Pr", 0.169, 0.6424, 0.9295], ["O", 0.1502, 0.4534, 0.8032], ["O", 0.0066, 0.3618, 0.7107], ["O", 0.3866, 0.9841, 0.7397], ["Pr", 0.4499, 0.6907, 0.644], ["O", 0.6338, 0.8344, 0.8411], ["Pr", 0.1822, 0.7965, 0.7126], ["O", 0.6199, 0.178, 0.6975], ["O", 0.6584, 0.32, 0.6198], ["Pr", 0.4077, 0.679, 0.8038], ["O", 0.6258, 0.6747, 0.6794], ["N", 0.4894, 0.4971, 0.6215], ["O", 0.6846, 0.2828, 0.7617], ["O", 0.6595, 0.8292, 0.6148], ["O", 0.0175, 0.0473, 0.8151], ["O", 0.7453, 0.0572, 0.9026], ["Pr", 0.6175, 0.477, 0.7823], ["O", 0.0195, 0.0319, 0.965], ["O", 0.3386, 0.1312, 0.6169], ["O", 0.0234, 0.5371, 0.6178], ["Pr", 0.2327, 0.2799, 0.9354], ["N", 0.9962, 0.5641, 0.7594], ["Pr", 0.4966, 0.0603, 0.7888], ["Pr", 0.8269, 0.9758, 0.6489], ["O", 0.7034, 0.836, 0.9681], ["O", 0.789, 0.9449, 0.728], ["Pr", 0.5034, 0.3166, 0.8563], ["Pr", 0.057, 0.7764, 0.7841], ["Pr", 0.9612, 0.8565, 0.9306], ["O", 0.8053, 0.7418, 0.7932], ["O", 0.4592, 0.0691, 0.8475], ["Pr", 0.8596, 0.8301, 0.8392], ["O", 0.4887, 0.4958, 0.9652], ["O", 0.8221, 0.1583, 0.9656], ["O", 0.8331, 0.1681, 0.6199], ["O", 0.9897, 0.4838, 0.9639], ["Pr", 0.515, 0.0842, 0.6504], ["Pr", 0.2728, 0.2696, 0.6469], ["Pr", 0.8107, 0.9808, 0.7798], ["O", 0.3369, 0.6915, 0.7204], ["Pr", 0.2205, 0.2628, 0.7917], ["O", 0.8306, 0.6553, 0.9642], ["Pr", 0.59, 0.8706, 0.9331], ["Pr", 0.4345, 0.5193, 0.7107], ["N", 0.3758, 0.4179, 0.8349], ["O", 0.6914, 0.7339, 0.9114], ["O", 0.2863, 0.9422, 0.6733], ["O", 0.011, 0.6901, 0.9024], ["O", 0.1051, 0.4016, 0.9085], ["O", 0.293, 0.8289, 0.8059]]}, "structure_after_r2scan": {"lattice_angstrom": [[9.228, 5.328, 0.0], [-9.228, 5.328, 0.0], [0.0, 0.0, 47.134]], "sites_fractional": [["Si", 0.9998, 0.5042, 0.5828], ["Si", 0.1901, 0.8324, 0.5796], ["Si", 0.0028, 0.9995, 0.5836], ["Si", 0.1617, 0.3382, 0.5823], ["Si", 0.3315, 0.6834, 0.5779], ["Si", 0.3323, 0.1623, 0.5824], ["Si", 0.4943, 0.4988, 0.585], ["Si", 0.6658, 0.8304, 0.5803], ["Si", 0.4804, 0.9783, 0.5793], ["Si", 0.66, 0.3267, 0.5848], ["Si", 0.8314, 0.6638, 0.5832], ["Si", 0.8313, 0.1666, 0.5843], ["C", 0.1598, 0.6606, 0.5652], ["C", 0.3335, 0.0044, 0.5654], ["C", 0.1668, 0.1692, 0.5699], ["C", 0.3313, 0.506, 0.5698], ["C", 0.505, 0.8321, 0.5649], ["C", 0.4974, 0.3325, 0.57], ["C", 0.6656, 0.6634, 0.5689], ["C", 0.8355, 0.0004, 0.5696], ["C", 0.6587, 0.158, 0.5712], ["C", 0.8285, 0.4954, 0.57], ["C", 0.0065, 0.8317, 0.5712], ["C", 0.9944, 0.3337, 0.569], ["Si", 0.1646, 0.6648, 0.5265], ["Si", 0.3334, 0.0015, 0.5267], ["Si", 0.1665, 0.1672, 0.529], ["Si", 0.3333, 0.5018, 0.5287], ["Si", 0.5014, 0.8332, 0.5263], ["Si", 0.4999, 0.3336, 0.5293], ["Si", 0.6662, 0.6651, 0.5288], ["Si", 0.8344, 0.0007, 0.5289], ["Si", 0.6646, 0.1646, 0.5292], ["Si", 0.8317, 0.4985, 0.5292], ["Si", 0.0021, 0.8329, 0.5291], ["Si", 0.9985, 0.3332, 0.5288], ["C", 0.1667, 0.5, 0.5147], ["C", 0.3333, 0.8333, 0.5147], ["C", 0.1667, 1.0, 0.5147], ["C", 0.3333, 0.3333, 0.5147], ["C", 0.5, 0.6667, 0.5147], ["C", 0.5, 0.1667, 0.5147], ["C", 0.6667, 0.5, 0.5147], ["C", 0.8333, 0.8333, 0.5147], ["C", 0.6667, 1.0, 0.5147], ["C", 0.8333, 0.3333, 0.5147], ["C", 0.0, 0.6667, 0.5147], ["C", 0.0, 0.1667, 0.5147], ["Si", 0.1667, 0.5, 0.4746], ["Si", 0.3333, 0.8333, 0.4746], ["Si", 0.1667, 1.0, 0.4746], ["Si", 0.3333, 0.3333, 0.4746], ["Si", 0.5, 0.6667, 0.4746], ["Si", 0.5, 0.1667, 0.4746], ["Si", 0.6667, 0.5, 0.4746], ["Si", 0.8333, 0.8333, 0.4746], ["Si", 0.6667, 1.0, 0.4746], ["Si", 0.8333, 0.3333, 0.4746], ["Si", 0.0, 0.6667, 0.4746], ["Si", 0.0, 0.1667, 0.4746], ["C", 0.1667, 0.6667, 0.4612], ["C", 0.3333, 0.0, 0.4612], ["C", 0.1667, 0.1667, 0.4612], ["C", 0.3333, 0.5, 0.4612], ["C", 0.5, 0.8333, 0.4612], ["C", 0.5, 0.3333, 0.4612], ["C", 0.6667, 0.6667, 0.4612], ["C", 0.8333, 0.0, 0.4612], ["C", 0.6667, 0.1667, 0.4612], ["C", 0.8333, 0.5, 0.4612], ["C", 0.0, 0.8333, 0.4612], ["C", 0.0, 0.3333, 0.4612], ["Si", 0.1667, 0.6667, 0.4211], ["Si", 0.3333, 0.0, 0.4211], ["Si", 0.1667, 0.1667, 0.4211], ["Si", 0.3333, 0.5, 0.4211], ["Si", 0.5, 0.8333, 0.4211], ["Si", 0.5, 0.3333, 0.4211], ["Si", 0.6667, 0.6667, 0.4211], ["Si", 0.8333, 0.0, 0.4211], ["Si", 0.6667, 0.1667, 0.4211], ["Si", 0.8333, 0.5, 0.4211], ["Si", 0.0, 0.8333, 0.4211], ["Si", 0.0, 0.3333, 0.4211], ["C", 1.0, 0.5, 0.4079], ["C", 0.1667, 0.8333, 0.4079], ["C", 0.0, 0.0, 0.4079], ["C", 0.1667, 0.3333, 0.4079], ["C", 0.3333, 0.6667, 0.4079], ["C", 0.3333, 0.1667, 0.4079], ["C", 0.5, 0.5, 0.4079], ["C", 0.6667, 0.8333, 0.4079], ["C", 0.5, 1.0, 0.4079], ["C", 0.6667, 0.3333, 0.4079], ["C", 0.8333, 0.6667, 0.4079], ["C", 0.8333, 0.1667, 0.4079], ["Si", 1.0, 0.5, 0.3677], ["Si", 0.1667, 0.8333, 0.3677], ["Si", 0.0, 0.0, 0.3677], ["Si", 0.1667, 0.3333, 0.3677], ["Si", 0.3333, 0.6667, 0.3677], ["Si", 0.3333, 0.1667, 0.3677], ["Si", 0.5, 0.5, 0.3677], ["Si", 0.6667, 0.8333, 0.3677], ["Si", 0.5, 1.0, 0.3677], ["Si", 0.6667, 0.3333, 0.3677], ["Si", 0.8333, 0.6667, 0.3677], ["Si", 0.8333, 0.1667, 0.3677], ["C", 0.1667, 0.6667, 0.3544], ["C", 0.3333, 0.0, 0.3544], ["C", 0.1667, 0.1667, 0.3544], ["C", 0.3333, 0.5, 0.3544], ["C", 0.5, 0.8333, 0.3544], ["C", 0.5, 0.3333, 0.3544], ["C", 0.6667, 0.6667, 0.3544], ["C", 0.8333, 0.0, 0.3544], ["C", 0.6667, 0.1667, 0.3544], ["C", 0.8333, 0.5, 0.3544], ["C", 0.0, 0.8333, 0.3544], ["C", 0.0, 0.3333, 0.3544], ["H", 0.1667, 0.6667, 0.3317], ["H", 0.3333, 0.0, 0.3317], ["H", 0.1667, 0.1667, 0.3317], ["H", 0.3333, 0.5, 0.3317], ["H", 0.5, 0.8333, 0.3317], ["H", 0.5, 0.3333, 0.3317], ["H", 0.6667, 0.6667, 0.3317], ["H", 0.8333, 0.0, 0.3317], ["H", 0.6667, 0.1667, 0.3317], ["H", 0.8333, 0.5, 0.3317], ["H", 0.0, 0.8333, 0.3317], ["H", 0.0, 0.3333, 0.3317], ["Si", 0.0023, 0.4992, 0.9973], ["Si", 0.1648, 0.8331, 0.9966], ["Si", 0.002, 0.0063, 0.9981], ["Si", 0.1679, 0.3346, 0.008], ["Si", 0.3373, 0.6715, 0.998], ["Si", 0.3416, 0.1701, 0.9963], ["Si", 0.4984, 0.5012, 0.9993], ["Si", 0.6734, 0.8324, 0.0004], ["Si", 0.4986, 0.9987, 0.998], ["Si", 0.6667, 0.3334, 0.007], ["Si", 0.8297, 0.6651, 0.9979], ["Si", 0.8306, 0.1616, 0.9985], ["C", 0.1668, 0.6673, 0.0114], ["C", 0.3322, 0.9994, 0.0114], ["C", 0.1721, 0.1687, 0.0126], ["C", 0.3337, 0.5033, 0.0135], ["C", 0.5037, 0.8353, 0.0125], ["C", 0.5007, 0.3353, 0.0134], ["C", 0.6658, 0.6629, 0.0137], ["C", 0.8369, 0.0029, 0.0136], ["C", 0.666, 0.1653, 0.0129], ["C", 0.8366, 0.5007, 0.0123], ["C", 0.9988, 0.8346, 0.011], ["C", 0.9979, 0.3317, 0.0124], ["Si", 0.1669, 0.6675, 0.0521], ["Si", 0.3326, 0.9992, 0.052], ["Si", 0.1675, 0.1659, 0.0536], ["Si", 0.3342, 0.5018, 0.054], ["Si", 0.4999, 0.8337, 0.0526], ["Si", 0.4998, 0.3335, 0.0538], ["Si", 0.6669, 0.6659, 0.0531], ["Si", 0.8341, 0.0003, 0.0531], ["Si", 0.6658, 0.165, 0.0537], ["Si", 0.8345, 0.5013, 0.0535], ["Si", 0.9992, 0.8336, 0.052], ["Si", 0.9991, 0.3329, 0.0537], ["C", 0.1667, 0.5, 0.0667], ["C", 0.3333, 0.8333, 0.0667], ["C", 0.1667, 1.0, 0.0667], ["C", 0.3333, 0.3333, 0.0667], ["C", 0.5, 0.6667, 0.0667], ["C", 0.5, 0.1667, 0.0667], ["C", 0.6667, 0.5, 0.0667], ["C", 0.8333, 0.8333, 0.0667], ["C", 0.6667, 1.0, 0.0667], ["C", 0.8333, 0.3333, 0.0667], ["C", 0.0, 0.6667, 0.0667], ["C", 0.0, 0.1667, 0.0667], ["Si", 0.1667, 0.5, 0.1068], ["Si", 0.3333, 0.8333, 0.1068], ["Si", 0.1667, 1.0, 0.1068], ["Si", 0.3333, 0.3333, 0.1068], ["Si", 0.5, 0.6667, 0.1068], ["Si", 0.5, 0.1667, 0.1068], ["Si", 0.6667, 0.5, 0.1068], ["Si", 0.8333, 0.8333, 0.1068], ["Si", 0.6667, 1.0, 0.1068], ["Si", 0.8333, 0.3333, 0.1068], ["Si", 0.0, 0.6667, 0.1068], ["Si", 0.0, 0.1667, 0.1068], ["C", 0.1667, 0.6667, 0.1202], ["C", 0.3333, 0.0, 0.1202], ["C", 0.1667, 0.1667, 0.1202], ["C", 0.3333, 0.5, 0.1202], ["C", 0.5, 0.8333, 0.1202], ["C", 0.5, 0.3333, 0.1202], ["C", 0.6667, 0.6667, 0.1202], ["C", 0.8333, 0.0, 0.1202], ["C", 0.6667, 0.1667, 0.1202], ["C", 0.8333, 0.5, 0.1202], ["C", 0.0, 0.8333, 0.1202], ["C", 0.0, 0.3333, 0.1202], ["Si", 0.1667, 0.6667, 0.1603], ["Si", 0.3333, 0.0, 0.1603], ["Si", 0.1667, 0.1667, 0.1603], ["Si", 0.3333, 0.5, 0.1603], ["Si", 0.5, 0.8333, 0.1603], ["Si", 0.5, 0.3333, 0.1603], ["Si", 0.6667, 0.6667, 0.1603], ["Si", 0.8333, 0.0, 0.1603], ["Si", 0.6667, 0.1667, 0.1603], ["Si", 0.8333, 0.5, 0.1603], ["Si", 0.0, 0.8333, 0.1603], ["Si", 0.0, 0.3333, 0.1603], ["C", 1.0, 0.5, 0.1735], ["C", 0.1667, 0.8333, 0.1735], ["C", 0.0, 0.0, 0.1735], ["C", 0.1667, 0.3333, 0.1735], ["C", 0.3333, 0.6667, 0.1735], ["C", 0.3333, 0.1667, 0.1735], ["C", 0.5, 0.5, 0.1735], ["C", 0.6667, 0.8333, 0.1735], ["C", 0.5, 1.0, 0.1735], ["C", 0.6667, 0.3333, 0.1735], ["C", 0.8333, 0.6667, 0.1735], ["C", 0.8333, 0.1667, 0.1735], ["Si", 1.0, 0.5, 0.2137], ["Si", 0.1667, 0.8333, 0.2137], ["Si", 0.0, 0.0, 0.2137], ["Si", 0.1667, 0.3333, 0.2137], ["Si", 0.3333, 0.6667, 0.2137], ["Si", 0.3333, 0.1667, 0.2137], ["Si", 0.5, 0.5, 0.2137], ["Si", 0.6667, 0.8333, 0.2137], ["Si", 0.5, 1.0, 0.2137], ["Si", 0.6667, 0.3333, 0.2137], ["Si", 0.8333, 0.6667, 0.2137], ["Si", 0.8333, 0.1667, 0.2137], ["C", 0.1667, 0.6667, 0.2271], ["C", 0.3333, 0.0, 0.2271], ["C", 0.1667, 0.1667, 0.2271], ["C", 0.3333, 0.5, 0.2271], ["C", 0.5, 0.8333, 0.2271], ["C", 0.5, 0.3333, 0.2271], ["C", 0.6667, 0.6667, 0.2271], ["C", 0.8333, 0.0, 0.2271], ["C", 0.6667, 0.1667, 0.2271], ["C", 0.8333, 0.5, 0.2271], ["C", 0.0, 0.8333, 0.2271], ["C", 0.0, 0.3333, 0.2271], ["H", 0.1667, 0.6667, 0.2498], ["H", 0.3333, 0.0, 0.2498], ["H", 0.1667, 0.1667, 0.2498], ["H", 0.3333, 0.5, 0.2498], ["H", 0.5, 0.8333, 0.2498], ["H", 0.5, 0.3333, 0.2498], ["H", 0.6667, 0.6667, 0.2498], ["H", 0.8333, 0.0, 0.2498], ["H", 0.6667, 0.1667, 0.2498], ["H", 0.8333, 0.5, 0.2498], ["H", 0.0, 0.8333, 0.2498], ["H", 0.0, 0.3333, 0.2498], ["O", 0.8304, 0.6664, 0.6181], ["Pr", 0.1264, 0.3951, 0.8553], ["N", 0.3358, 0.8323, 0.6051], ["O", 0.9844, 0.7229, 0.8375], ["O", 0.506, 0.0048, 0.9637], ["O", 0.0181, 0.8677, 0.7406], ["O", 0.914, 0.6178, 0.6873], ["O", 0.3679, 0.5022, 0.7681], ["O", 0.346, 0.6733, 0.9639], ["O", 0.3736, 0.2137, 0.7786], ["N", 0.6597, 0.3186, 0.9039], ["O", 0.4031, 0.3979, 0.9014], ["Pr", 0.6214, 0.5076, 0.9288], ["O", 0.0138, 0.1818, 0.667], ["O", 0.674, 0.3873, 0.8223], ["N", 0.3609, 0.1913, 0.9611], ["O", 0.1864, 0.0524, 0.909], ["Pr", 0.792, 0.3946, 0.7208], ["Pr", 0.8479, 0.3463, 0.7985], ["Pr", 0.0405, 0.8193, 0.6453], ["O", 0.2675, 0.6389, 0.8558], ["Pr", 0.4169, 0.0835, 0.9251], ["O", 0.6089, 0.4877, 0.7302], ["Pr", 0.7974, 0.7371, 0.7136], ["Pr", 0.9994, 0.1299, 0.7145], ["O", 0.6627, 0.5741, 0.8624], ["Pr", 0.5324, 0.9177, 0.7186], ["Pr", 0.0207, 0.3904, 0.6541], ["Pr", 0.8565, 0.2902, 0.924], ["Pr", 0.1248, 0.4684, 0.7499], ["Pr", 0.4823, 0.6307, 0.8738], ["O", 0.4618, 0.2896, 0.6739], ["Pr", 0.839, 0.511, 0.8666], ["O", 0.5624, 0.9202, 0.6667], ["O", 0.2458, 0.267, 0.718], ["O", 0.5282, 0.8675, 0.7722], ["O", 0.9311, 0.8943, 0.6775], ["O", 0.9819, 0.2073, 0.7631], ["O", 0.0037, 0.9926, 0.6186], ["O", 0.264, 0.4823, 0.6691], ["Pr", 0.6622, 0.0822, 0.8565], ["O", 0.7035, 0.103, 0.8073], ["O", 0.1538, 0.349, 0.6165], ["Pr", 0.2272, 0.8312, 0.8566], ["O", 0.3856, 0.8494, 0.9053], ["O", 0.1552, 0.8252, 0.9615], ["Pr", 0.4232, 0.1997, 0.7247], ["O", 0.8786, 0.3215, 0.8512], ["Pr", 0.6508, 0.4968, 0.6497], ["Pr", 0.1824, 0.6469, 0.9288], ["O", 0.1141, 0.4427, 0.8037], ["O", 0.9786, 0.3514, 0.7093], ["O", 0.3573, 0.9698, 0.7405], ["Pr", 0.4377, 0.6841, 0.644], ["O", 0.5975, 0.8194, 0.8406], ["Pr", 0.1555, 0.7864, 0.7146], ["O", 0.602, 0.16, 0.701], ["O", 0.6509, 0.3155, 0.6198], ["Pr", 0.375, 0.6682, 0.8039], ["O", 0.5924, 0.6592, 0.6797], ["N", 0.4779, 0.4956, 0.6212], ["O", 0.6519, 0.2777, 0.7621], ["O", 0.6439, 0.8272, 0.6144], ["O", 0.9841, 0.0258, 0.8138], ["O", 0.7587, 0.0706, 0.9006], ["Pr", 0.5785, 0.4571, 0.7811], ["O", 0.023, 0.0339, 0.964], ["O", 0.3262, 0.1295, 0.6168], ["O", 0.0247, 0.5391, 0.6168], ["Pr", 0.2177, 0.2558, 0.933], ["N", 0.9653, 0.5534, 0.7588], ["Pr", 0.4649, 0.0456, 0.7888], ["Pr", 0.8053, 0.9797, 0.6484], ["O", 0.7011, 0.8297, 0.9674], ["O", 0.7592, 0.9325, 0.7285], ["Pr", 0.4759, 0.3129, 0.8565], ["Pr", 0.0229, 0.7643, 0.7847], ["Pr", 0.9816, 0.847, 0.9321], ["O", 0.7668, 0.7266, 0.7919], ["O", 0.4348, 0.0649, 0.8479], ["Pr", 0.819, 0.8093, 0.8376], ["O", 0.4765, 0.4915, 0.9657], ["O", 0.8184, 0.1561, 0.9645], ["O", 0.8346, 0.1737, 0.6192], ["O", 0.9972, 0.4841, 0.963], ["Pr", 0.487, 0.0911, 0.6532], ["Pr", 0.2559, 0.2613, 0.6482], ["Pr", 0.7825, 0.9703, 0.779], ["O", 0.3057, 0.6766, 0.7203], ["Pr", 0.1865, 0.2474, 0.7943], ["O", 0.8233, 0.6481, 0.9634], ["Pr", 0.6074, 0.8928, 0.9325], ["Pr", 0.402, 0.5141, 0.7117], ["N", 0.3414, 0.4049, 0.8348], ["O", 0.6634, 0.7285, 0.9099], ["O", 0.2553, 0.9285, 0.6744], ["O", 0.0155, 0.6862, 0.9007], ["O", 0.1034, 0.4072, 0.9083], ["O", 0.2603, 0.8203, 0.8062]]}, "definitions": "The barrier for holes is the channel's valence edge less the insulator's, and that for electrons is the insulator's conduction edge less the channel's. By our own rule, the glass's valence edge passes over one filled level for every 20 anions, which in oxides usually puts it 0.2 to 0.7 eV under the highest, and with nitrogen can put it further. Its conduction edge passes over up to as many empty levels that are spread over fewer than ten atoms.", "run_times": ["r²SCAN and HSE06 on the channel's crystal in our DFT code (8 atoms): 8 s on 16 vCPUs (Intel Xeon).", "melt, quench and vibrations of the glass with PET-MAD, 6 runs (92 atoms): 1,546 to 1,641 s each on 4 vCPUs (AMD EPYC).", "r²SCAN relaxation of the glass in our DFT code, 6 runs (92 atoms): 495 to 976 s each on 16 vCPUs (Intel Xeon).", "levels of the glass in our DFT code, once with HSE06 and twice with dielectric-dependent PBE0, 6 runs (92 atoms): 332 to 508 s each on 16 vCPUs (AMD EPYC, Intel Xeon).", "melt and quench of the insulator on the channel with PET-MAD, 10 runs (267 atoms): 867 to 1,894 s each on 16 vCPUs (AMD EPYC, Intel Xeon).", "r²SCAN relaxation of the stack in our DFT code, 10 runs (363 atoms): 298 to 658 s each on 16 vCPUs (AMD EPYC, Intel Xeon)."]}